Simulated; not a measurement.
{"formula": "C8H4O4Sn", "space_group": "C2", "property": "phonon spectrum", "method": {"name": "harmonic phonons by finite displacements in r²SCAN+rVV10", "program": "The DFT code for the forces and phonopy 4.13 for the interpolation, with our own scripts for the force constants and sums", "known_error": "In our tests of r²SCAN on insulators without moments, the highest optical frequency at Γ, without any longitudinal shift, was typically 1.3% from the measured one (91 crystals) and the entropy at 298 K 1.2% (62), with nine in ten within about 6 and 4%, but one soft polar mode was 30% too low."}, "notes": ["The force constants are from frozen waves at 6 distinct wavevectors, on a superlattice that is at least 9 Å across.", "The LO–TO splitting is from Born charges and ε∞ found by perturbation theory with r²SCAN.", "The sums over the modes are given whether or not the crystal survives to each temperature, and leave out anharmonicity and thermal expansion.", "An instability between the calculated wavevectors could be missed, as could a weak one to a uniform strain.", "The Debye temperature is that of a Debye spectrum with the same mean frequency, and can lie far from the usual one, which rests on the sound waves.", "A negative frequency is an imaginary one.", "Wavevectors q are in the reciprocal axes of the conventional cell.", "The values leave out spin–orbit coupling.", "The remaining notes are on the crystal's structure and ground state.", "The gap in r²SCAN+rVV10 is typically 20 to 30% too narrow, by our tests."], "caution": "Some of these results are doubtful; see the notes after them.", "structure": {"cell": {"a": 14.114, "b": 4.783, "c": 12.671, "beta": 118.56}, "sites": [["Sn", "4c", 0.1362, -0.0147, 0.045], ["H", "4c", 0.0849, 0.0389, 0.6417], ["H", "4c", 0.0999, 0.2273, 0.473], ["H", "4c", 0.2079, 0.6442, 0.296], ["H", "4c", 0.247, 0.0349, 0.4395], ["C", "4c", 0.0199, 0.3993, 0.1557], ["C", "4c", 0.02, 0.9506, 0.6536], ["C", "4c", 0.0401, 0.6277, 0.244], ["C", "4c", 0.0428, 0.739, 0.7377], ["C", "4c", 0.0839, 0.057, 0.4101], ["C", "4c", 0.1445, 0.7332, 0.3102], ["C", "4c", 0.1572, 0.6424, 0.8043], ["C", "4c", 0.1663, 0.9492, 0.3916], ["O", "4c", 0.0736, 0.2927, 0.8946], ["O", "4c", 0.0969, 0.3326, 0.1366], ["O", "4c", 0.1935, 0.4832, 0.7549], ["O", "4c", 0.2189, 0.742, 0.9101]], "relaxed_in": "r²SCAN+rVV10", "starting_structure": "a measured one from the Crystallography Open Database"}, "values": {"has_imaginary_modes": null, "highest_frequency_cm-1": 3208, "optical_frequencies_at_gamma_cm-1": [48, 67, 76, 77, 80, 90, 92, 107, 107, 116, 119, 128, 144, 148, 149, 155, 171, 178, 200, 205, 216, 237, 243, 246, 261, 301, 312, 379, 384, 407, 412, 438, 438, 475, 475, 572, 572, 596, 598, 667, 668, 705, 707, 714, 716, 770, 771, 792, 792, 816, 816, 844, 850, 878, 880, 897, 901, 983, 992, 1017, 1018, 1061, 1062, 1105, 1106, 1159, 1163, 1179, 1181, 1186, 1189, 1289, 1290, 1366, 1366, 1384, 1387, 1398, 1427, 1462, 1468, 1505, 1508, 1530, 1572, 1586, 1587, 1606, 1614, 1630, 1630, 3152, 3155, 3181, 3182, 3193, 3194, 3208, 3208], "frequencies_at_zone_boundary_cm-1": {"q = (0, 0, 1/2)": [18, 21, 27, 57, 61, 72, 76, 76, 83, 88, 103, 113, 116, 123, 136, 140, 148, 148, 165, 172, 185, 199, 203, 224, 235, 243, 248, 260, 303, 311, 380, 383, 408, 412, 435, 442, 475, 482, 571, 573, 598, 598, 668, 669, 706, 706, 715, 719, 770, 771, 792, 797, 815, 817, 843, 850, 879, 879, 897, 901, 983, 992, 1017, 1018, 1061, 1062, 1105, 1107, 1159, 1163, 1179, 1181, 1186, 1190, 1290, 1290, 1366, 1366, 1385, 1387, 1422, 1428, 1462, 1468, 1507, 1507, 1530, 1572, 1587, 1588, 1609, 1612, 1628, 1632, 3152, 3155, 3181, 3182, 3193, 3194, 3208, 3208], "q = (1/2, 1/2, 0)": [37, 51, 57, 65, 70, 79, 81, 88, 98, 106, 111, 115, 122, 124, 128, 135, 138, 144, 148, 163, 174, 183, 202, 213, 223, 238, 253, 262, 305, 321, 373, 382, 409, 413, 441, 444, 466, 482, 571, 580, 596, 599, 665, 668, 706, 707, 714, 718, 770, 773, 793, 795, 813, 820, 846, 847, 877, 881, 900, 907, 980, 986, 1014, 1017, 1060, 1062, 1106, 1108, 1161, 1162, 1178, 1183, 1188, 1189, 1288, 1290, 1363, 1364, 1387, 1393, 1399, 1407, 1464, 1465, 1505, 1506, 1537, 1560, 1593, 1597, 1606, 1606, 1630, 1631, 3153, 3155, 3182, 3182, 3193, 3194, 3208, 3208], "q = (1, 0, 1/2)": [37, 46, 52, 53, 69, 82, 88, 91, 98, 99, 105, 105, 124, 125, 130, 136, 143, 153, 163, 165, 182, 185, 196, 215, 232, 238, 244, 260, 318, 321, 370, 376, 405, 429, 434, 441, 470, 475, 573, 576, 599, 600, 665, 665, 705, 712, 715, 716, 769, 770, 790, 793, 815, 818, 845, 846, 876, 882, 902, 904, 983, 983, 1017, 1021, 1060, 1062, 1108, 1108, 1163, 1167, 1172, 1184, 1186, 1192, 1288, 1288, 1365, 1368, 1388, 1389, 1404, 1404, 1464, 1467, 1504, 1508, 1532, 1590, 1591, 1594, 1606, 1617, 1629, 1637, 3153, 3154, 3181, 3182, 3193, 3194, 3208, 3208], "q = (1, 0, 0)": [43, 48, 56, 58, 70, 76, 79, 89, 95, 101, 106, 112, 124, 125, 129, 132, 143, 159, 161, 168, 182, 184, 196, 214, 230, 240, 243, 260, 317, 322, 370, 375, 404, 428, 437, 439, 470, 474, 572, 576, 599, 600, 664, 666, 705, 712, 713, 719, 769, 770, 790, 794, 814, 819, 845, 846, 876, 881, 903, 904, 983, 984, 1016, 1021, 1060, 1062, 1107, 1108, 1165, 1166, 1171, 1185, 1185, 1192, 1288, 1288, 1365, 1368, 1388, 1389, 1404, 1404, 1462, 1468, 1504, 1508, 1532, 1589, 1593, 1593, 1604, 1615, 1631, 1637, 3153, 3154, 3181, 3182, 3193, 3194, 3208, 3208], "q = (1/2, 1/2, 1/2)": [44, 46, 60, 64, 69, 79, 82, 88, 96, 106, 108, 118, 120, 125, 127, 132, 140, 145, 149, 164, 173, 184, 205, 212, 222, 236, 252, 262, 306, 322, 373, 382, 409, 413, 439, 446, 466, 482, 571, 580, 596, 599, 665, 668, 706, 708, 714, 717, 770, 772, 793, 795, 815, 818, 846, 847, 877, 881, 900, 907, 980, 986, 1014, 1017, 1061, 1062, 1106, 1108, 1161, 1162, 1178, 1184, 1187, 1189, 1288, 1290, 1363, 1364, 1387, 1394, 1400, 1405, 1464, 1465, 1505, 1505, 1537, 1560, 1593, 1597, 1606, 1606, 1629, 1631, 3153, 3155, 3181, 3182, 3193, 3194, 3208, 3208]}, "dispersion_cm-1": {"(ζ, 0, 0)": {"ζ = 0": [0, 0, 0, 49, 67, 76, 80, 80, 90, 93, 107, 107, 119, 124, 128, 144, 149, "…", 3181, 3182, 3193, 3194, 3208, 3208], "ζ = 1/2*": [-9, 30, 52, 61, 63, 72, 81, 87, 88, 96, 105, 110, 119, 126, 132, "…", 3182, 3193, 3194, 3208, 3208], "ζ = 1": [43, 48, 56, 58, 70, 76, 79, 89, 95, 101, 106, 112, 123, 125, 129, "…", 3182, 3193, 3194, 3208, 3208]}, "(0, ζ, 0)": {"ζ = 0": [0, 0, 0, 48, 67, 77, 78, 80, 91, 92, 107, 108, 116, 124, 128, 144, 148, "…", 3181, 3182, 3193, 3194, 3208, 3208], "ζ = 1/2*": [41, 51, 62, 63, 70, 79, 84, 93, 93, 101, 111, 115, 118, 123, 130, "…", 3181, 3182, 3193, 3194, 3208, 3208], "ζ = 1": [43, 48, 56, 58, 70, 76, 79, 89, 95, 101, 106, 112, 123, 125, 129, "…", 3182, 3193, 3194, 3208, 3208]}, "(0, 0, ζ)": {"ζ = 0": [0, 0, 0, 48, 67, 76, 77, 80, 90, 92, 107, 109, 116, 119, 130, 144, 149, "…", 3181, 3182, 3193, 3194, 3208, 3208], "ζ = 1/4*": [12, 14, 19, 51, 66, 75, 76, 77, 87, 90, 104, 111, 118, 119, 132, "…", 3181, 3182, 3193, 3194, 3208, 3208], "ζ = 1/2": [18, 21, 27, 57, 61, 72, 76, 76, 83, 88, 103, 113, 116, 123, 136, "…", 3182, 3193, 3194, 3208, 3208]}}, "density_of_states": {"bin_width_cm-1": 200, "percent_of_modes": [22, 10, 10, 10, 10, 12, 6, 10, 4, 0, 0, 0, 0, 0, 0, 6, 2]}, "mean_frequency_cm-1": 930, "mean_frequency_by_element_cm-1": {"Sn": 112, "H": 1660, "C": 888, "O": 487}, "debye_temperature_of_the_mean_frequency_K": 1784, "widest_gap_cm-1": 1515, "branch_groups": [{"branches": 28, "range_cm-1": [0, 264], "kinetic_energy_percent": {"O": 41, "C": 35, "Sn": 21}}, {"branches": 2, "range_cm-1": [301, 324], "kinetic_energy_percent": {"O": 45, "C": 44}}, {"branches": 2, "range_cm-1": [370, 384], "kinetic_energy_percent": {"C": 49, "O": 40, "H": 11}}, {"branches": 4, "range_cm-1": [404, 446], "kinetic_energy_percent": {"C": 53, "O": 35, "H": 11}}, {"branches": 2, "range_cm-1": [465, 484], "kinetic_energy_percent": {"O": 58, "C": 38}}, {"branches": 2, "range_cm-1": [571, 580], "kinetic_energy_percent": {"O": 54, "C": 42}}, {"branches": 2, "range_cm-1": [596, 600], "kinetic_energy_percent": {"C": 62, "O": 21, "H": 17}}, {"branches": 2, "range_cm-1": [664, 670], "kinetic_energy_percent": {"C": 77, "O": 16}}, {"branches": 4, "range_cm-1": [705, 720], "kinetic_energy_percent": {"C": 66, "O": 20, "H": 14}}, {"branches": 2, "range_cm-1": [769, 774], "kinetic_energy_percent": {"C": 75, "O": 14, "H": 11}}, {"branches": 2, "range_cm-1": [790, 797], "kinetic_energy_percent": {"C": 51, "H": 43}}, {"branches": 2, "range_cm-1": [813, 820], "kinetic_energy_percent": {"C": 67, "H": 28}}, {"branches": 2, "range_cm-1": [843, 850], "kinetic_energy_percent": {"O": 51, "C": 46}}, {"branches": 2, "range_cm-1": [876, 883], "kinetic_energy_percent": {"O": 48, "C": 47}}, {"branches": 2, "range_cm-1": [897, 907], "kinetic_energy_percent": {"H": 63, "C": 35}}, {"branches": 2, "range_cm-1": [980, 992], "kinetic_energy_percent": {"H": 71, "C": 29}}, {"branches": 2, "range_cm-1": [1014, 1021], "kinetic_energy_percent": {"H": 75, "C": 25}}, {"branches": 2, "range_cm-1": [1060, 1062], "kinetic_energy_percent": {"C": 63, "H": 36}}, {"branches": 2, "range_cm-1": [1105, 1108], "kinetic_energy_percent": {"C": 67, "H": 22, "O": 12}}, {"branches": 6, "range_cm-1": [1159, 1192], "kinetic_energy_percent": {"H": 54, "C": 36, "O": 10}}, {"branches": 2, "range_cm-1": [1288, 1290], "kinetic_energy_percent": {"H": 62, "C": 36}}, {"branches": 2, "range_cm-1": [1363, 1368], "kinetic_energy_percent": {"C": 96}}, {"branches": 4, "range_cm-1": [1384, 1433], "kinetic_energy_percent": {"C": 69, "O": 25}}, {"branches": 2, "range_cm-1": [1462, 1468], "kinetic_energy_percent": {"C": 60, "H": 39}}, {"branches": 2, "range_cm-1": [1503, 1509], "kinetic_energy_percent": {"C": 68, "H": 29}}, {"branches": 1, "range_cm-1": [1530, 1537], "kinetic_energy_percent": {"C": 73, "O": 22}}, {"branches": 5, "range_cm-1": [1559, 1617], "kinetic_energy_percent": {"C": 78, "O": 18}}, {"branches": 2, "range_cm-1": [1628, 1637], "kinetic_energy_percent": {"C": 90}}, {"branches": 2, "range_cm-1": [3152, 3155], "kinetic_energy_percent": {"H": 92}}, {"branches": 2, "range_cm-1": [3181, 3182], "kinetic_energy_percent": {"H": 92}}, {"branches": 2, "range_cm-1": [3193, 3194], "kinetic_energy_percent": {"H": 92}}, {"branches": 2, "range_cm-1": [3208, 3208], "kinetic_energy_percent": {"H": 92}}], "zero_point_energy_meV_per_atom": 172.9, "vibrational_free_energy_meV_per_atom": {"50 K": 173, "100 K": 171, "200 K": 164, "298 K": 153, "600 K": 96, "1000 K": -20}, "vibrational_entropy_J_per_K_mol_atoms": {"50 K": 1.7, "100 K": 4.5, "200 K": 9.2, "298 K": 13.0, "600 K": 22.8, "1000 K": 32.5}, "isochoric_heat_capacity_J_per_K_mol_atoms": {"50 K": 2.8, "100 K": 5.3, "200 K": 8.4, "298 K": 11.1, "600 K": 17.1, "1000 K": 20.7}, "isochoric_specific_heat_at_298_K_J_per_g_K": 0.666, "mean_on_site_force_constant_N_per_m": {"Sn": 136, "H": 229, "C": 798, "O": 401}, "rms_displacement_along_one_axis_at_298_K_Å": null, "rms_displacement_along_one_axis_at_0_K_Å": null, "rms_displacement_by_axis_at_298_K_Å": null}, "ground_state": {"method": "r²SCAN+rVV10", "program": "dft", "energy_above_hull_meV_per_atom": 233, "magnetic_order": "none"}, "notes_on_the_results": {"notes": ["No mode is imaginary at the wavevectors that were calculated. Between them the interpolation dips to 21i cm⁻¹ in a few modes, which is probably its own error. The interpolation dips at q = (2/5, 0, 0) too, where there is no direct result.", "The optical frequencies at Γ are without the shift of the longitudinal modes, which takes none above the highest.", "The zone's boundary is listed only where a wave doubles the cell. The softest mode there has 43% of its kinetic energy on Sn, 29% on C and 28% on O, and moves the atoms mostly along a.", "The displacements are unsettled and may be far off, and the sums at 50 to 200 K are less sure than the rest, since they rest on the longest waves, which the interpolation makes too soft.", "A mode at Γ or on the zone's boundary is too soft, beside the calculation's noise, to be sure of its frequency or that it's real.", "The dispersion's lines are in the reciprocal axes of the conventional cell, and run from Γ up to the wave that doubles the primitive cell. A point with * is interpolated, which is least sure for the lowest branches, and can make a real mode imaginary. At ζ = 0 the longitudinal modes have their shift for that direction. On a superlattice under 10 Å across, a low mode with * can be off by half or more, as one was in our test of HfVGe. Here the interpolation may well make the lowest modes too soft. Only the lowest and the highest modes are listed, and … stands for the rest."]}, "run_times": {"this_property": ["r²SCAN+rVV10 single point, 460 runs: from 9 s (34 atoms, 48 k-points) to 63 s (68 atoms, 24 k-points) on 16 vCPUs, summing to 3.6 h.", "r²SCAN DFPT permittivity and Born charges with their ground state (34 atoms, 48 k-points, further k-points of its own for the field's response): 14 s on 16 vCPUs (AMD EPYC).", "phonopy, phonon spectrum and thermal properties from given force constants (34 atoms): 22 s on 4 vCPUs (AMD EPYC).", "phonopy, phonon density of states from given force constants (34 atoms): 10 s on 4 vCPUs (AMD EPYC).", "phonopy, phonon dispersion from given force constants (34 atoms): 3 s on 4 vCPUs (AMD EPYC).", "Together these used 57 vCPU-hours."]}}